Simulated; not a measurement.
{"formula": "Ag3PaF8", "space_group": "I4/mmm", "property": "relaxed structure and formation energy", "method": {"name": "r²SCAN", "program": "dft", "known_error": "On compounds of Pa to Cm in our tests, with or without rVV10, it missed over 50 measured formation enthalpies by 0.07 to 0.08 eV per atom and 147 volumes by 2.2% on average. Its competing phases and elements may have used any of our builds. Put on one zero, their energies agreed within 0.13 meV per atom in nine of ten, but about one magnetic run in fifty ended in another state."}, "notes": ["A learned potential took the relaxation's first steps, and DFT finished it. No distortion of lower symmetry was looked for, except any that an order of spins or orbitals brings, so the crystal may be unstable against one.", "The values with spin–orbit coupling rest on a further run, with no atom moved. All the others leave it out. With Pa to Cm we haven't tested the coupling's effect on the formation energy against measurement, and it can differ much between functionals and between programs.", "The hull is built from a list of measured and predicted phases of these elements, in the same method. Most of those were relaxed by a learned potential and then loosely by DFT, which in a few left the potential's cell as it was.", "In our tests the cohesive energies of 22 transition metals missed by 0.4 eV per atom on average, and a compound carries its elements' errors in proportion.", "In our tests the cohesive energies of Th to Cm missed by up to 1 eV per atom.", "A label such as Ag1 counts that element's sites, in the structure's order.", "The formation energy is relative to fcc Ag, tetragonal Pa and F₂ molecules.", "Our list of phases has no other structure of this formula, so none was compared.", "Few compounds of Pa have been made, so a missing competing phase is likelier than usual.", "Protactinium has no stable isotope, so this crystal is radioactive.", "Where empty 5f levels set the gap, that in r²SCAN can be far narrower than a hybrid functional's, and we haven't tested it against measurement.", "With spin–orbit coupling a gap in r²SCAN is usually too narrow, so it needn't be nearer the real one than the gap without."], "values": {"formation_energy_eV_per_atom": -2.636, "energy_above_hull_meV_per_atom": 2, "cohesive_energy_eV_per_atom": 4.47, "band_gap_eV": 2.45, "gap_is_direct": true, "least_direct_gap_eV": 2.45, "density_g_per_cm3": 6.48, "volume_Å3_per_atom": 15.1, "magnetic_order": "none", "formation_energy_with_spin_orbit_eV_per_atom": -2.643, "band_gap_with_spin_orbit_eV": 2.11, "least_direct_gap_with_spin_orbit_eV": 2.14, "dimensions_of_bonding": 3, "is_polar": false, "nearest_neighbours_Å": {"Pa–F": 2.22, "Ag–F": 2.54}, "neighbours": {"Ag1": "8 F at 2.54 Å [AgF₈ cube]", "Ag2": "8 F at 2.54 Å [AgF₈ cube]", "Pa": "8 F at 2.22 Å [PaF₈ cube]", "F": "1 Pa at 2.22 Å and 3 Ag at 2.54 Å"}, "shortest_distances_of_other_pairs_Å": {"Ag–Ag": 4.0, "Ag–Pa": 4.0}, "lowest_mixture_of_other_formulas": [{"formula": "Ag2PaF7", "space_group": "P-1", "share_of_atoms": 0.833, "formation_energy_eV_per_atom": -2.934, "structure_is_from": "our own calculations"}, {"formula": "AgF", "space_group": "P6_3/mmc", "share_of_atoms": 0.167, "formation_energy_eV_per_atom": -1.159, "structure_is_from": "our own calculations"}], "energy_above_that_mixture_meV_per_atom": 2}, "structure": {"cell": {"a": 5.664, "c": 11.296}, "sites": [["Ag", "2a", 0, 0, 0], ["Ag", "4d", 0, 0.5, 0.25], ["Pa", "2b", 0, 0, 0.5], ["F", "16m", 0.2259, 0.2259, 0.3868]], "relaxed_in": "r²SCAN", "before_relaxation": {"source": "a guess, made by putting other elements into another crystal's structure, and relaxing or resizing it with learned potentials", "space_group": "I4/mmm", "cell": {"a": 5.646, "c": 11.267}, "sites": [["Ag", "2a", 0, 0, 0], ["Ag", "4d", 0, 0.5, 0.25], ["Pa", "2b", 0, 0, 0.5], ["F", "16m", 0.2266, 0.2266, 0.3864]]}}, "notes_on_the_results": {"notes": ["Through its 8 F, each Ag shares edges with 8 Ag and 4 Pa. Through its 8 F, Pa shares edges with 12 Ag.", "The AgF in the mixture lies 20 meV per atom below a measured form, which is in space group Fm-3m (COD 9008598).", "The relaxed crystal is itself among the listed phases, one built by analogy with a form of Na₃PaF₈.", "No moments survive from a start with parallel spins.", "The band gap is direct, at Γ."]}, "run_times": {"relaxation_and_ground_state": ["The learned potential PET-MAD, first guess at the structure, which DFT may not use (12 atoms): 14 s on 4 vCPUs (AMD EPYC).", "r²SCAN single point, 2 runs (12 atoms): 7 s (32 k-points) and 21 s (75 k-points, spin-polarised) on 4 vCPUs (Intel Xeon).", "r²SCAN relaxation (12 atoms, 75 k-points, 6 steps): 16 s on 4 vCPUs (Intel Xeon).", "r²SCAN relaxation (12 atoms, 200 k-points, 2 steps): 9 s on 16 vCPUs (Intel Xeon).", "r²SCAN single point with band energies, 2 runs (12 atoms, 75 k-points): 10 s (bands at 16 k-points) and 13 s (bands at 38 k-points) on 4 vCPUs (Intel Xeon).", "r²SCAN+SOC single point with band energies (12 atoms, 32 k-points, bands at 8 k-points): 18 s on 4 vCPUs (Intel Xeon).", "r²SCAN+SOC single point with band energies (12 atoms, 32 k-points, with a search for the band edges over many further k-points): 17 s on 16 vCPUs (Intel Xeon).", "Together these used 14 vCPU-minutes."]}}